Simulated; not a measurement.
{"film": "amorphous Ga₂O₃", "guest": "Ni", "method": "Plane-wave PAW DFT in our DFT code, at Γ, in fixed periodic cells with one added atom of the guest. Many starts were proposed by a learned potential, and r²SCAN found every structure here, with a cutoff of 330 eV, coarse grids and a held total spin. Energies are single points at those structures, with a free spin and the program's search for lower electronic states, in r²SCAN, r²SCAN+rVV10 and PBEsol at 570 eV, and in HSE06 and DD-PBE0 at 510 eV. (The cutoffs are smooth, and the program's warnings quote their upper ends, 10% higher.) Another method may prefer another site, spin or path than r²SCAN's. DD-PBE0 is PBE0 with 1/ε∞ of exact exchange, here 0.29. A full shell with a wide gap was tested for a magnetic state only in r²SCAN. There is no spin–orbit coupling, and no thermal or zero-point term. A cell's highest filled and lowest empty Kohn–Sham levels are given where they lie at the guest, shifted for its images, which can put them outside the gap.", "cells": "The film is modelled by 6 periodic cells, with no surface, which were chosen from 8 for a low energy and a wide gap. First the learned potential PET-MAD-S 1.6 quenched them from the melt at a median rate of about 50 K/ps, with springs to keep hot anions from pairing. r²SCAN, in an earlier build of our DFT code, then aged each by keeping whichever of over 100 local disturbances lowered it, and r²SCAN+rVV10 relaxed it to zero stress. This record uses 2 of them.", "check_against_measurements": "We found no measured energy of solution or charge level to check these against. Ten ions' bonds in silica, two silicate glasses and As₂Se₃ were a mean of 3.7% from those in X-ray absorption, and mostly too long, which missed our mark of 3%. The measured ions have compensating charges nearby, which these lack, and six are in a glass of another composition.", "known_errors": "Cells scatter by a median 0.14 eV, and in 10 trials another seed's first search moved the stablest energy by a mean of 0.15 eV (each about 6% of a typical one), and at worst by 0.65 eV. In cells four times as large, 9 energies at charge +1 moved by a mean of 0.02 eV (about 1%), 16 at +2 by 0.10 eV (2%), and 10 at higher charges by 0.25 eV (5%), and at worst by 0.53 eV. About a tenth of charged sites have a potential that is centred away from the guest, and can be further off. VASP's r²SCAN, at the same structures, differed from 21 energies of solution by a mean of 0.04 eV (1.5%). A search twice as hard found a site over 0.1 eV lower for 16 of 81 charges, and ended that much higher for 3. Real films have rarer and deeper sites, and other defects, than a few small cells do, and their density may differ.", "film_alone": {"atoms_in_a_cell": {"Ga": 42, "O": 63}, "density_g_per_cm3": 5.33, "r²SCAN_permittivity_at_Γ_as_a_median_of_three_cells": {"static": 11.27, "optical": 3.47}, "gap_at_Γ_eV": {"r²SCAN": 2.6, "r²SCAN+rVV10": 2.55, "PBEsol": 1.95, "HSE06": 3.78, "DD-PBE0": 4.93}}, "definitions": "An energy of solution is that of moving one atom from its own crystal (ferromagnetic fcc Ni, relaxed in each semilocal method on a dense mesh), or from the vacuum, to the lowest site found in a cell. Any electrons go to or from the middle of that method's gap. A real contact sets another Fermi level, and each eV higher adds the charge × 1 eV, so a negative energy needn't mean that the metal dissolves. A charge is the whole cell's, and needn't be the guest's oxidation state. Its images are corrected by Kumagai and Oba's scheme. Charges from −1 to +3 were tried. A learned potential relaxed over 100 starts in a cell, in its voids and its bonds, and at each charge r²SCAN relaxed the lowest few and some others. In cell 1 r²SCAN also started from low sites found there for Mn, Fe and Ag. In cell 2 r²SCAN also started from low sites found there for Rh, Al and Mg. The guest replaces no atom, so a slow reaction with the film could end lower. A charge has values only if r²SCAN leaves no loose electron, hole or spin in the film in at least half of the cells, though the film's own bonds may take up or give a pair of electrons. A level under 0 or over the gap lies in a band. Two of the film's atoms count as bonded up to 0.33 Å over their covalent radii's sum, unless both are Si, Ge, B or P and they share two or more N, O or C neighbours. A bond is listed as broken or made only if their distance also changes by over 0.5 Å, and a metal's contacts with metals, Si or Ge aren't listed.", "stablest_charge_at_mid-gap": {"r²SCAN": "+2", "r²SCAN+rVV10": "+2", "PBEsol": "+2", "HSE06": "+2", "DD-PBE0": "+2"}, "references'_moments_μB": {"the_free_atom": 2.0, "an_atom_of_its_crystal": {"r²SCAN": 0.7, "r²SCAN+rVV10": 0.7, "PBEsol": 0.6}}, "mean_charge_levels_over_the_valence_edge_eV": {"r²SCAN": {"+3/+2": 0.44}, "r²SCAN+rVV10": {"+3/+2": 0.44}, "PBEsol": {"+3/+2": 0.44}, "HSE06": {"+3/+2": 0.9}, "DD-PBE0": {"+3/+2": 1.44}}, "methods_agree_on": {"the_stablest_charge": true, "the_sign_from_its_crystal": true, "the_sign_from_the_free_atom": true}, "charges_with_no_value": {"−1": "In r²SCAN an electron lies in the film, away from the guest, in most or all of the cells.", "0": "In r²SCAN an electron lies in the film, away from the guest, in most or all of the cells.", "+1": "In r²SCAN an electron lies in the film, away from the guest, in most or all of the cells."}, "doubts": ["Some of these results are doubtful; see the notes after them."], "notes_on_the_results": {"doubts": ["At charge +2, the cells' sites rank quite differently in PBEsol and DD-PBE0 than in r²SCAN, so the mean there is probably too high, and its levels unsure."]}, "run_times": ["the guest's starting places, by geometry alone, 2 runs: 12 s each on 4 vCPUs (Intel Xeon).", "relaxations with a learned potential, and not DFT, 20 runs (106 atoms): 5 to 15 s each on one shared H100.", "relaxations at each charge, in r²SCAN at the searches' cutoff, in our DFT code, 2 runs (106 atoms): 154 to 223 s each on one H100.", "relaxations at each charge, in r²SCAN at the searches' cutoff, in our DFT code, 4 runs (106 atoms): 422 to 1,658 s each on 4 vCPUs (AMD EPYC 9755).", "relaxations of the film with the guest taken out, in r²SCAN at the searches' cutoff, in our DFT code, 6 runs (105 atoms): 157 to 300 s each on 4 vCPUs (AMD EPYC 9755).", "single points in r²SCAN, with the search for lower states, in our DFT code, 6 runs (105 atoms): 92 to 112 s each on 8 vCPUs (AMD EPYC 9755).", "single points in r²SCAN, then r²SCAN+rVV10, then PBEsol, with the search for lower states, in our DFT code, 6 runs (105 to 106 atoms): 54 to 403 s each on 8 vCPUs (AMD EPYC, AMD EPYC 9755).", "single points in HSE06, then DD-PBE0, with the search for lower states, in our DFT code, 2 runs (105 atoms): 13 s each on one H200.", "single points in HSE06, then DD-PBE0, with the search for lower states, in our DFT code, 4 runs (106 atoms): 30 to 85 s each on one H100.", "the free atom in r²SCAN, in our DFT code (1 atoms): 366 s on 8 vCPUs (AMD EPYC).", "the free atom in r²SCAN+rVV10, in our DFT code (1 atoms): 402 s on 8 vCPUs (AMD EPYC).", "the free atom in PBEsol, in our DFT code (1 atoms): 344 s on 8 vCPUs (AMD EPYC).", "the free atom in HSE06, in our DFT code (1 atoms): 171 s on 8 vCPUs (AMD EPYC).", "the free atom in DD-PBE0, in our DFT code (1 atoms): 194 s on 8 vCPUs (Intel Xeon).", "the guest's own crystal, relaxed in r²SCAN, in our DFT code (1 atoms): 9 s on 8 vCPUs (AMD EPYC).", "the guest's own crystal, relaxed in r²SCAN+rVV10, in our DFT code (1 atoms): 8 s on 8 vCPUs (AMD EPYC).", "the guest's own crystal, relaxed in PBEsol, in our DFT code (1 atoms): 8 s on 8 vCPUs (AMD EPYC)."]}